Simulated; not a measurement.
{"formula": "Na2ZrBr6", "space_group": "R-3", "property": "electric field gradients and quadrupole couplings", "method": {"name": "r²SCAN+rVV10", "program": "dft", "known_error": "In our tests on 74 crystals, 83 quadrupole couplings of various elements lay typically 10% from the measured ones, and within 25% four times in five, though small ones can be far off."}, "notes": ["The gradients are for atoms at rest. Vzz is the tensor's principal value of largest size. A coupling is the size of eQVzz/h, for the isotope's tabulated quadrupole moment Q (Stone, IAEA, INDC(NDS)-0833, 2021).", "The remaining notes are on the crystal's structure and ground state.", "The gap of a halide in r²SCAN+rVV10 is typically 25 to 35% too narrow, by our tests."], "structure": {"cell": {"a": 7.1, "c": 18.47}, "sites": [["Na", "6c", 0, 0, 0.3263], ["Zr", "3a", 0, 0, 0], ["Br", "18f", 0.014, 0.309, 0.0834]], "relaxed_in": "r²SCAN+rVV10", "starting_structure": "a calculated one, made by putting other elements into a structure from the Materials Project or the Crystallography Open Database and relaxing it with the learned potential PET-OMat"}, "values": {"sites": {"Na": {"Vzz_1e21_V_per_m2": 0.136, "asymmetry": 0.0, "isotope": "23Na", "quadrupole_coupling_size_MHz": 0.342, "highest_NQR_line_MHz": 0.171}, "Zr": {"Vzz_1e21_V_per_m2": -0.135, "asymmetry": 0.0, "isotope": "91Zr", "quadrupole_coupling_size_MHz": 0.575, "highest_NQR_line_MHz": 0.173}, "Br": {"Vzz_1e21_V_per_m2": 12.0, "asymmetry": 0.05, "Vzz_axis": "towards a neighbouring Zr", "isotope": "79Br", "quadrupole_coupling_size_MHz": 89.5, "highest_NQR_line_MHz": 44.7}}}, "ground_state": {"method": "r²SCAN+rVV10", "program": "dft", "energy_above_hull_meV_per_atom": 0, "magnetic_order": "none"}, "notes_on_the_results": {"notes": ["Among the atoms of Br, Vzz lies along 3 different directions.", "By Löwdin's projections, Br's p orbital along the axis of Vzz holds 1.73 electrons, and the two across it 1.87 each on average. These counts move charge from anions to cations, so they compare only between sites with like neighbours, and to about 0.03 electron. In our tests an imbalance of under 0.2 electron followed the gradient poorly."]}, "run_times": {"this_property": ["r²SCAN+rVV10 single point with electric field gradients (9 atoms, 162 k-points): 19 s on 4 vCPUs (Intel Xeon).", "r²SCAN+rVV10 single point (9 atoms, 162 k-points): 22 s on 4 vCPUs (Intel Xeon).", "Together these used 2.7 vCPU-minutes."]}}